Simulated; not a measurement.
{"formula": "SrMgNiH4", "space_group": "P2_13", "property": "electronic permittivity and Born charges", "method": {"name": "HSE06 perturbation theory, with the ions held, on the structure from r²SCAN", "program": "dft", "known_error": "In our tests of HSE06 on 19 crystals without moments, the electronic permittivity was typically 2% from the measured one, and at worst 35% too low."}, "notes": ["The indices and the reflectance, at normal incidence, hold well below the gap and above the vibrations, and the polarisability is by Clausius and Mossotti's relation.", "Tensors have x along a and y in the plane of a and b, and a Born tensor is that of the atom at its site's listed position, with a row for each direction of the field. An element's sites are numbered in the structure's order.", "The structure's stability wasn't tested in HSE06.", "The remaining notes are on the crystal's structure and ground state.", "The gap in r²SCAN is typically 20 to 30% too narrow, by our tests."], "structure": {"cell": {"a": 6.873}, "sites": [["Sr", "4a", 0.337, 0.337, 0.337], ["Mg", "4a", 0.652, 0.652, 0.652], ["Ni", "4a", 0.0612, 0.0612, 0.0612], ["H", "4a", 0.9279, 0.9279, 0.9279], ["H", "12b", 0.0398, 0.5816, 0.2337]], "relaxed_in": "r²SCAN", "starting_structure": "a measured one, of the deuterated compound, from the Crystallography Open Database"}, "values": {"electronic_permittivity": 5.97, "refractive_index": 2.44, "principal_refractive_indices": [2.442, 2.442, 2.442], "birefringence": 0.0, "reflectance_below_the_gap": 0.176, "electronic_polarisability_Å3_per_formula_unit": 12.1, "electronic_permittivity_tensor": [[5.97, 0, 0], [0, 5.97, 0], [0, 0, 5.97]], "born_charges_e": [{"site": "Sr", "mean": 2.33, "tensor": [[2.33, -0.02, -0.03], [-0.03, 2.33, -0.02], [-0.02, -0.03, 2.33]]}, {"site": "Mg", "mean": 1.84, "tensor": [[1.84, -0.36, -0.18], [-0.18, 1.84, -0.36], [-0.36, -0.18, 1.84]]}, {"site": "Ni", "mean": -1.65, "tensor": [[-1.65, 0.03, 0.09], [0.09, -1.65, 0.03], [0.03, 0.09, -1.65]]}, {"site": "H1", "mean": -0.75, "tensor": [[-0.75, -0.18, -0.15], [-0.15, -0.75, -0.18], [-0.18, -0.15, -0.75]]}, {"site": "H2", "mean": -0.59, "tensor": [[-0.5, 0, 0.17], [-0.02, -0.54, -0.01], [0.21, 0.02, -0.72]]}]}, "ground_state": {"method": "r²SCAN", "program": "dft", "energy_above_hull_meV_per_atom": 0, "magnetic_order": "none"}, "run_times": {"this_property": ["HSE06 single point (28 atoms, 3×3×3 k-mesh): 15 s on 16 vCPUs (AMD EPYC).", "HSE06 DFPT permittivity and Born charges with their ground state (28 atoms, 3×3×3 k-mesh, further k-points of its own for the field's response): 61 s on 32 vCPUs (AMD EPYC).", "Together these used 37 vCPU-minutes."]}}